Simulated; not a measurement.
{"formula": "CsAgCl2", "space_group": "P4/nmm", "property": "band gap", "method": {"name": "HSE06, without phonons or spin–orbit coupling, but for the values that name the coupling", "program": "dft", "known_error": "In our tests on 80 compounds of Cu or Ag, HSE06 missed the measured gap by 0.35 eV on average, and was usually too narrow."}, "structure": {"origin_choice": 2, "cell": {"a": 5.001, "c": 9.742}, "sites": [["Cs", "2c", 0.25, 0.25, 0.2917], ["Ag", "2c", 0.25, 0.25, 0.8976], ["Cl", "2a", 0.75, 0.25, 0], ["Cl", "2c", 0.25, 0.25, 0.6408]], "relaxed_in": "r²SCAN+rVV10", "starting_structure": "a calculated one from the Materials Project"}, "values": {"band_gap_eV": 3.79, "gap_type": "indirect", "valence_top_at": "M", "conduction_bottom_at": "Γ", "least_direct_gap_eV": 4.12, "least_direct_gap_at": "Γ", "band_gap_with_spin_orbit_eV": 3.77}, "measured": ["Measured on CsAgCl2 (Cmcm): band gap 4.17 eV (powder, UV-vis absorption).", "Measured on CsAgCl2 (Cmcm): optical gap 4.38 eV (powder, indirect, microcrystals grown with NaCl additive (Na/Ag = 0.5), Tauc plot)."], "ground_state": {"method": "r²SCAN+rVV10", "program": "dft", "energy_above_hull_meV_per_atom": 0, "band_gap_eV": 2.88, "magnetic_order": "none"}, "notes_on_the_results": {"notes": ["The gap with spin–orbit coupling is HSE06's, less the 0.02 eV that the coupling takes from the gap in r²SCAN on this structure."]}, "run_times": {"this_property": ["HSE06 single point with band energies (8 atoms, 75 k-points, bands at 3 k-points): 24 s on 16 vCPUs (AMD EPYC).", "r²SCAN single point, 2 runs (8 atoms): 7 s (75 k-points) and 9 s (192 k-points) on 4 vCPUs (AMD EPYC).", "r²SCAN single point with band energies, 2 runs (8 atoms, 75 k-points): 6 s (bands at 6 k-points) and 11 s (bands at 43 k-points) on 4 vCPUs (AMD EPYC).", "r²SCAN+SOC single point with band energies (8 atoms, 75 k-points, with a search for the band edges over many further k-points): 12 s on 16 vCPUs (AMD EPYC).", "Together these used 12 vCPU-minutes.", "Of these, the runs added for a study of the band edges with spin–orbit coupling (methods run: r²SCAN, r²SCAN+SOC) used 5.4 vCPU-minutes.", "A calculation may also rest on runs that weren't added for it."]}}